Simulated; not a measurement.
{"formula": "Ni4Au2Sn7", "space_group": "C2/m", "property": "electric field gradients and quadrupole couplings", "method": {"name": "r²SCAN", "program": "our DFT code", "known_error": "These runs use's own PAW data, which differ from the ground state's."}, "notes": ["The gradients are for atoms at rest. Vzz is the tensor's principal value of largest size. A coupling is the size of eQVzz/h, for the isotope's tabulated quadrupole moment Q (Stone, IAEA, INDC(NDS)-0833, 2021). A site's number counts its element's sites in the structure's order.", "Spin–orbit coupling is left out, which can move the gradients at and beside Au and Sn. In our tests it moved some heavy elements' by next to nothing, and Bi's in Bi₂Se₃ by over half."], "caution": "Some of these results are doubtful; see the notes after them.", "values": {"sites": {"Ni1": {"Vzz_1e21_V_per_m2": null}, "Ni2": {"Vzz_1e21_V_per_m2": -2.33, "asymmetry": 0.76, "isotope": "61Ni", "quadrupole_coupling_size_MHz": 9.12, "highest_NQR_line_MHz": 4.99}, "Au": {"Vzz_1e21_V_per_m2": -22.0, "asymmetry": 0.92, "Vzz_axis": "towards a neighbouring Ni", "isotope": "197Au", "quadrupole_coupling_size_MHz": 291, "highest_NQR_line_MHz": 164}, "Sn1": {"Vzz_1e21_V_per_m2": 24.1, "asymmetry": 0.85}, "Sn2": {"Vzz_1e21_V_per_m2": -2.34, "asymmetry": 0.85}, "Sn3": {"Vzz_1e21_V_per_m2": 9.5, "asymmetry": 0.38}, "Sn4": {"Vzz_1e21_V_per_m2": -2.92, "asymmetry": 0.75}}}, "structure": {"cell": {"a": 14.487, "b": 4.191, "c": 9.05, "beta": 114.07}, "sites": [["Ni", "4i", 0.1642, 0, 0.6041], ["Ni", "4i", 0.4922, 0, 0.1624], ["Au", "4i", 0.3298, 0, 0.8865], ["Sn", "2a", 0, 0, 0], ["Sn", "4i", 0.0047, 0, 0.6657], ["Sn", "4i", 0.3155, 0, 0.1932], ["Sn", "4i", 0.337, 0, 0.5739]], "relaxed_in": "r²SCAN", "starting_structure": "a guess, made by putting other elements into another crystal's structure, and relaxing or resizing it with learned potentials"}, "ground_state": {"method": "r²SCAN", "program": "our DFT code", "energy_above_hull_meV_per_atom": 27, "magnetic_order": "none"}, "notes_on_the_results": {"notes": ["In 10²¹ V/m², Vzz comes out as +0.31 (asymmetry 0.72) at Ni1. That isn't given as a value, since it changes much with the k-points.", "By Löwdin's projections in our DFT code, Au's d orbitals hold 9.64 electrons, and dxy + dx²−y² − (dxz + dyz)/2 − dz² is +0.02, with z along the axis of Vzz. These counts move charge from anions to cations, so they compare only between sites with like neighbours, and to about 0.03 electron. A positive imbalance makes Vzz more positive, but uneven p orbitals, which aren't counted, often outweigh it.", "The gradient at Au is less sure than the known error says. Those of linear gold(I) were 11 to 38% too small, and those of square-planar gold(III) up to 1.9 mm/s off, most of all where the measured one is near zero.", "The gradient at Ni2 is less sure than the known error says. In our repeats of gradients over 0.3 × 10²¹ V/m² that passed our other checks, our DFT code's and VASP's sizes differed by over a quarter at 17 of 48 sites of Ni, against 4% of the sites of most other elements.", "At Ni2, Sn1, Sn2, Sn3 and Sn4, a coarser mesh of k-points may change the gradient by up to a quarter, or by 0.04 × 10²¹ V/m² where it is small.", "Where the asymmetry is near 1, Vzz's sign and axis say little."]}, "run_times": {"this_property": ["Our DFT code, r²SCAN single point with electric field gradients (13 atoms, 875 k-points): 37 s on 16 vCPUs (Intel Xeon).", "Our DFT code, r²SCAN single point with electric field gradients on a coarser k-mesh as a check (13 atoms, 441 k-points): 52 s on 4 vCPUs (Intel Xeon).", "Our DFT code, r²SCAN single point (13 atoms, 441 k-points): 22 s on 16 vCPUs (AMD EPYC).", "Together these used 19 vCPU-minutes."]}}